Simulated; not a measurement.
{"material": "amorphous SiO₂/largely crystalline HfO₂ with an oxide layer of 50% Mo and 50% Tm", "family": "dipole layers between amorphous silica and largely crystalline hafnia", "design": {"dopant": "Mo", "codopant": "Tm", "share": 50}, "added_cations_1e14_per_cm2": {"Mo": 3.63, "Tm": 3.63}, "method": "Learned potentials made this structure. NEP89 quenched the two films, and PET-MAD relaxed them, and then, with every mass set to 25 u, melted the middle of the stack at 5000 K, held it at 3200 K for 4.5 ps, cooled it to 1400 K in 9 ps and then to 100 K, and relaxed it. r²SCAN in our DFT code at 500 eV (PAW, Γ point, dipole correction) then relaxed it for up to 12 steps, towards 0.12 eV/Å. Atoms tagged 0 stayed where the potentials put them, and those tagged 2 moved as one body. The undoped stacks' and crystalline oxides' values were calculated beforehand in our DFT code, with the same PAW files. A threshold shift is the vacuum step of a blank, which is the same stack with a layer of HfO₂, less this stack's. The learned potential is poor for open 4f shells, so it melted Lu in place of Tm, and only the DFT relaxation tells the two apart. There Tm is trivalent, with its 4f electrons held in the core, so their levels are left out of the gap.", "check_against_measurements": "This method missed its check: for six elements, differences between mean shifts were 0.32 V off, where 0.25 was allowed and predicting no change gives 0.44. That supports a large change's direction, and not its size. The other quantities are unchecked. No measured shift was compared for Mo. No measured shift was compared for Tm.", "limits": "There is no silicon channel, gate metal or fixed charge, and the layer was put at the interface by hand. The potentials have no explicit long-range electrostatics. PET-MAD's energies favour large dipoles more than r²SCAN's do, so it probably exaggerates differences between layers. The slab's free faces can set its gap. The melt's height is fixed by an assumed volume for each oxide, which the added thickness mostly repeats.", "note": "This is one small glass. Its step scatters from glass to glass by 0.6 to 1.2 V, depending on the layer, so only the mean of many is a prediction. A state's shares are as our DFT code divides it among the atoms, and another division would give other shares.", "caution": "Some of these results are doubtful; see the notes after them.", "zero_of_the_shifts": "The blank only adds HfO₂ to HfO₂, which should shift nothing, yet its vacuum step lies 0.26 ± 0.05 V from that of the stack with no layer, for an unknown cause. So the zero of these shifts is unsure by about that much, and those from the blank were mostly more negative than the measured ones. This layer's mean shift is negative from the blank and positive from the stack with no layer, so the calculation doesn't show which way it moves a threshold.", "threshold_shift_of_all_cells_V": {"mean": -0.023, "standard_error": 0.073, "cells": 126, "mean_from_the_stack_with_no_layer": 0.239}, "r2SCAN": {"vacuum_step_hafnia_less_silica_eV": -1.836, "slab_gap_eV": 2.544, "highest_filled_state_shares": {"Si": 0.04, "O": 0.95, "Hf": 0.0, "Tm": 0.01, "Mo": 0.0}, "lowest_empty_state_shares": {"Si": 0.0, "O": 0.38, "Hf": 0.03, "Tm": 0.01, "Mo": 0.58}, "threshold_shift_V": 0.292, "largest_force_left_eV_per_angstrom": 0.086, "dopants": {"Mo": {"effective_coordination_number": 4.06, "oxygen_bond_angstrom": 1.804, "share_of_its_oxygens_on_Si": 0.06, "share_of_its_oxygens_on_Hf": 0.59}, "Tm": {"effective_coordination_number": 4.73, "oxygen_bond_angstrom": 2.16, "share_of_its_oxygens_on_Si": 0.42, "share_of_its_oxygens_on_Hf": 0.47}}, "Si_O_Si_bridges": 43, "oxygens_on_one_Si": 10, "O_O_bonds": 0}, "structure_from_the_learned_potentials": {"cell_angstrom": [10.5, 10.5, 30.0], "elements": "Si O Si Si Si O O O O Si O O Si O O O O O Si O O Si O O Si Si O Si O Si O O O O Si O O Si O Si O O O Si Si O Si Si Si O Si O O O Si O O O O O O O O Si O O O O O Si O O Hf O Hf O O O O O O Hf O O O Hf Hf O Hf O O Hf Hf Hf O O Hf O Hf O O Hf Hf Hf O Hf O O O Hf O O Hf Hf Hf O O O O O O Hf O O Hf O O O O O O O O O O Hf O O Hf Hf O O O O O Tm Tm O Tm Mo O O O O Mo O O O Tm O O Mo O O O O O Mo O O", "tags": "00001001110001000001110011011001110110111000011011000011100110111100100022121212221221212222211121112112212222112212212112211122222111111211111111111111111111111111111111", "positions_angstrom": [[8.664, 9.329, 6.356], [10.185, 8.838, 6.295], [7.684, 6.596, 6.209], [7.259, 2.282, 8.635], [9.92, 7.32, 11.764], [2.057, 10.131, 6.277], [5.978, 1.662, 7.841], [2.608, 4.674, 11.8], [3.809, 7.006, 12.175], [2.736, 2.341, 9.23], [9.453, 3.037, 5.362], [3.985, 9.291, 7.752], [4.941, 5.082, 6.382], [0.277, 10.371, 10.202], [10.035, 4.465, 7.611], [1.264, 8.725, 8.341], [8.048, 9.364, 7.876], [1.68, 3.224, 8.408], [7.469, 8.053, 8.676], [6.794, 8.975, 13.805], [0.834, 6.582, 12.17], [6.683, 9.436, 15.308], [6.226, 5.941, 5.866], [8.746, 0.332, 5.746], [5.192, 4.349, 9.324], [4.085, 5.381, 12.02], [8.416, 2.32, 7.52], [8.363, 2.054, 11.444], [4.103, 3.146, 9.484], [5.539, 1.998, 6.295], [4.389, 0.881, 6.025], [0.017, 4.222, 12.636], [10.253, 7.703, 10.186], [7.671, 1.579, 10.042], [3.386, 0.126, 7.066], [2.051, 1.845, 10.62], [0.585, 4.881, 10.101], [2.026, 5.938, 6.23], [7.819, 1.062, 12.61], [3.412, 8.044, 11.022], [6.699, 3.74, 9.141], [6.88, 1.986, 5.373], [7.811, 8.13, 5.608], [4.512, 8.522, 9.053], [0.859, 4.606, 8.525], [9.944, 2.05, 11.172], [0.737, 1.083, 11.175], [1.22, 8.806, 6.719], [1.049, 5.058, 11.664], [5.046, 5.165, 10.716], [9.922, 4.499, 5.982], [8.8, 5.603, 5.587], [1.813, 5.718, 7.83], [5.887, 7.891, 8.535], [8.954, 4.699, 12.832], [0.393, 0.862, 15.759], [4.575, 9.183, 10.585], [4.932, 5.23, 7.986], [3.539, 5.602, 5.764], [1.996, 8.802, 11.045], [2.62, 2.434, 14.572], [0.9, 5.006, 5.466], [3.485, 7.339, 9.537], [0.826, 8.869, 9.885], [7.669, 8.318, 10.242], [8.802, 6.116, 12.061], [4.967, 3.49, 6.071], [1.839, 7.519, 5.976], [8.383, 4.566, 14.362], [8.409, 1.913, 5.948], [7.998, 6.759, 7.824], [3.024, 1.074, 8.31], [6.194, 5.151, 23.112], [7.306, 3.401, 22.822], [10.188, 10.485, 20.314], [10.027, 10.399, 22.624], [9.777, 1.821, 18.724], [7.636, 1.652, 24.636], [0.464, 7.303, 17.61], [4.828, 1.649, 24.588], [10.026, 3.394, 22.62], [3.53, 10.398, 24.211], [0.102, 4.49, 18.049], [2.058, 10.398, 22.819], [7.307, 10.403, 22.822], [8.729, 5.704, 21.031], [0.942, 1.648, 23.101], [2.491, 3.902, 16.84], [0.944, 8.648, 23.103], [2.386, 8.65, 24.633], [2.385, 1.651, 24.627], [8.782, 3.399, 24.209], [0.944, 5.147, 23.102], [4.124, 3.086, 20.435], [6.079, 1.791, 20.957], [8.226, 0.464, 20.332], [6.195, 8.653, 23.11], [6.705, 5.548, 20.776], [5.493, 1.47, 17.076], [6.222, 8.537, 21.039], [4.778, 10.401, 22.628], [4.827, 7.146, 20.501], [9.068, 4.59, 16.485], [8.781, 10.401, 24.21], [7.638, 5.15, 24.638], [4.353, 7.318, 16.944], [10.08, 1.65, 24.58], [4.828, 5.15, 24.586], [2.056, 6.898, 22.82], [6.192, 1.652, 23.111], [2.775, 10.184, 14.763], [0.585, 1.629, 20.994], [3.53, 6.898, 24.212], [3.528, 3.398, 24.211], [5.96, 5.013, 18.565], [10.025, 6.898, 22.62], [4.828, 8.648, 24.583], [3.82, 8.868, 20.152], [2.385, 5.148, 24.632], [10.342, 8.425, 15.32], [3.432, 1.104, 17.357], [8.784, 6.899, 24.211], [7.638, 8.655, 24.637], [5.345, 10.408, 18.521], [0.387, 3.376, 19.84], [0.499, 5.199, 20.914], [4.777, 6.899, 22.627], [10.08, 5.147, 24.577], [4.777, 3.399, 22.628], [2.057, 3.4, 22.815], [10.08, 8.644, 24.579], [9.497, 8.644, 12.518], [0.631, 8.775, 20.938], [8.81, 3.772, 20.309], [8.112, 9.591, 16.175], [7.718, 2.226, 19.603], [5.642, 2.954, 15.671], [7.306, 6.902, 22.827], [5.438, 10.336, 20.498], [9.219, 0.834, 17.022], [9.699, 9.602, 18.105], [8.512, 6.664, 16.593], [4.391, 5.092, 20.142], [7.691, 4.322, 17.953], [5.408, 3.002, 18.771], [4.028, 4.236, 15.221], [7.304, 2.521, 14.372], [7.381, 1.413, 17.788], [7.666, 9.396, 12.026], [9.572, 8.124, 16.773], [2.349, 3.284, 19.746], [5.611, 8.457, 16.05], [3.143, 8.849, 17.63], [7.993, 3.514, 12.13], [3.135, 10.351, 18.622], [1.455, 0.002, 19.008], [5.497, 7.071, 18.634], [9.158, 6.883, 19.685], [0.774, 7.048, 19.731], [5.074, 5.378, 16.818], [3.705, 0.966, 20.182], [1.697, 0.946, 14.487], [2.882, 6.308, 15.828], [1.033, 0.731, 12.751], [0.33, 5.332, 15.718], [4.718, 4.787, 13.353], [6.203, 0.523, 15.417], [1.666, 5.42, 16.979], [8.788, 2.573, 15.894], [2.458, 6.188, 18.47]]}, "structure_after_r2SCAN": {"cell_angstrom": [10.5, 10.5, 30.0], "elements": "Si O Si Si Si O O O O Si O O Si O O O O O Si O O Si O O Si Si O Si O Si O O O O Si O O Si O Si O O O Si Si O Si Si Si O Si O O O Si O O O O O O O O Si O O O O O Si O O Hf O Hf O O O O O O Hf O O O Hf Hf O Hf O O Hf Hf Hf O O Hf O Hf O O Hf Hf Hf O Hf O O O Hf O O Hf Hf Hf O O O O O O Hf O O Hf O O O O O O O O O O Hf O O Hf Hf O O O O O Tm Tm O Tm Mo O O O O Mo O O O Tm O O Mo O O O O O Mo O O", "tags": "00001001110001000001110011011001110110111000011011000011100110111100100022121212221221212222211121112112212222112212212112211122222111111211111111111111111111111111111111", "positions_angstrom": [[8.664, 9.329, 6.356], [10.185, 8.838, 6.295], [7.684, 6.596, 6.209], [7.259, 2.282, 8.635], [9.952, 7.306, 11.739], [2.057, 10.131, 6.277], [5.978, 1.662, 7.841], [2.647, 4.687, 11.821], [3.824, 7.025, 12.168], [2.753, 2.35, 9.215], [9.453, 3.037, 5.362], [3.985, 9.291, 7.752], [4.941, 5.082, 6.382], [0.239, 10.357, 10.13], [10.035, 4.465, 7.611], [1.264, 8.725, 8.341], [8.048, 9.364, 7.876], [1.68, 3.224, 8.408], [7.469, 8.053, 8.676], [6.783, 8.75, 13.524], [0.857, 6.576, 12.182], [6.708, 9.23, 15.023], [6.226, 5.941, 5.866], [8.746, 0.332, 5.746], [5.203, 4.354, 9.312], [4.131, 5.412, 11.979], [8.416, 2.32, 7.52], [8.424, 2.064, 11.34], [4.118, 3.15, 9.488], [5.539, 1.998, 6.295], [4.389, 0.881, 6.025], [0.037, 4.196, 12.584], [10.301, 7.659, 10.164], [7.654, 1.516, 10.012], [3.386, 0.126, 7.066], [2.086, 1.817, 10.602], [0.618, 4.892, 10.1], [2.026, 5.938, 6.23], [7.947, 1.078, 12.535], [3.411, 8.071, 11.026], [6.713, 3.731, 9.161], [6.88, 1.986, 5.373], [7.811, 8.13, 5.608], [4.512, 8.522, 9.053], [0.859, 4.606, 8.525], [9.982, 2.102, 10.988], [0.73, 1.081, 11.064], [1.22, 8.806, 6.719], [1.086, 5.063, 11.656], [5.058, 5.226, 10.657], [9.922, 4.499, 5.982], [8.8, 5.603, 5.587], [1.813, 5.718, 7.83], [5.887, 7.891, 8.535], [8.974, 4.675, 12.732], [0.491, 0.643, 15.592], [4.573, 9.201, 10.574], [4.932, 5.23, 7.986], [3.539, 5.602, 5.764], [1.995, 8.833, 11.048], [2.726, 2.193, 14.34], [0.9, 5.006, 5.466], [3.473, 7.354, 9.545], [0.832, 8.856, 9.876], [7.734, 8.234, 10.22], [8.832, 6.109, 12.012], [4.967, 3.49, 6.071], [1.839, 7.519, 5.976], [8.365, 4.48, 14.23], [8.409, 1.913, 5.948], [7.998, 6.759, 7.824], [3.024, 1.074, 8.31], [6.096, 4.841, 22.75], [7.208, 3.091, 22.46], [10.111, 10.183, 19.936], [9.929, 10.088, 22.262], [9.73, 1.57, 18.403], [7.539, 1.342, 24.274], [0.471, 7.075, 17.333], [4.73, 1.338, 24.226], [9.928, 3.084, 22.258], [3.432, 10.088, 23.849], [0.107, 4.29, 17.8], [1.96, 10.087, 22.457], [7.21, 10.093, 22.46], [8.658, 5.413, 20.682], [0.845, 1.338, 22.739], [2.487, 3.696, 16.588], [0.846, 8.338, 22.742], [2.288, 8.339, 24.272], [2.287, 1.341, 24.265], [8.684, 3.088, 23.847], [0.846, 4.837, 22.74], [4.076, 2.791, 20.085], [6.02, 1.5, 20.608], [8.136, 0.172, 19.952], [6.097, 8.342, 22.748], [6.652, 5.246, 20.392], [5.451, 1.203, 16.756], [6.128, 8.215, 20.688], [4.68, 10.091, 22.266], [4.696, 6.864, 20.143], [9.105, 4.391, 16.278], [8.684, 10.09, 23.849], [7.541, 4.839, 24.276], [4.393, 7.092, 16.621], [9.982, 1.339, 24.218], [4.731, 4.84, 24.224], [1.958, 6.588, 22.458], [6.094, 1.341, 22.749], [2.791, 9.917, 14.405], [0.506, 1.316, 20.65], [3.433, 6.587, 23.85], [3.43, 3.088, 23.849], [5.929, 4.746, 18.261], [9.927, 6.587, 22.258], [4.73, 8.338, 24.222], [3.741, 8.594, 19.779], [2.287, 4.838, 24.27], [10.373, 8.179, 15.053], [3.394, 0.846, 17.02], [8.686, 6.589, 23.85], [7.54, 8.345, 24.275], [5.333, 10.122, 18.167], [0.336, 3.076, 19.527], [0.443, 4.892, 20.597], [4.679, 6.589, 22.265], [9.982, 4.836, 24.215], [4.679, 3.088, 22.266], [1.959, 3.09, 22.453], [9.982, 8.334, 24.218], [9.541, 8.654, 12.451], [0.549, 8.488, 20.595], [8.758, 3.481, 19.984], [8.164, 9.409, 15.821], [7.655, 1.964, 19.253], [5.598, 2.729, 15.425], [7.208, 6.592, 22.465], [5.432, 10.038, 20.122], [9.21, 0.619, 16.688], [9.644, 9.373, 17.826], [8.523, 6.457, 16.345], [4.334, 4.791, 19.81], [7.668, 4.062, 17.662], [5.395, 2.728, 18.445], [3.991, 4.015, 14.97], [7.292, 2.472, 14.169], [7.357, 1.174, 17.426], [7.729, 9.437, 11.881], [9.583, 7.905, 16.501], [2.295, 2.985, 19.423], [5.693, 8.227, 15.796], [3.147, 8.598, 17.257], [8.021, 3.524, 11.968], [3.092, 10.082, 18.279], [1.411, -0.281, 18.666], [5.469, 6.809, 18.332], [9.124, 6.583, 19.345], [0.76, 6.737, 19.437], [5.089, 5.152, 16.506], [3.685, 0.676, 19.821], [1.749, 0.737, 14.289], [2.884, 6.094, 15.536], [0.922, 0.679, 12.634], [0.352, 5.127, 15.454], [4.849, 4.758, 13.238], [6.178, 0.292, 15.109], [1.687, 5.233, 16.698], [8.842, 2.39, 15.626], [2.492, 5.987, 18.211]]}, "notes_on_the_results": {"known_limit": "Where our DFT code holds a lanthanide's 4f shell in the core, it uses pslibrary's PAW files with an added f projector. That projector was set by agreement with VASP, so a repeat in VASP isn't wholly independent. "}, "run_times": ["melt and quench of 2 cells with the learned potential PET-MAD, 64 runs (170 atoms): 2,460 to 6,256 s each on 4 vCPUs (AMD EPYC, Intel Xeon).", "r²SCAN relaxation in our DFT code, 127 runs (170 atoms): 142 to 1,276 s each on 16 vCPUs (AMD EPYC, Intel Xeon).", "HSE06 single point in our DFT code, 4 runs (170 atoms): 620 to 1,234 s each on 16 vCPUs (AMD EPYC, Intel Xeon)."]}